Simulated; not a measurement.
{"formula": "La4Bi2S9", "space_group": "Pnma", "property": "point defect", "of": {"defect": "Pb on Bi's site", "site": ["Bi", "4c", 0.4344, 0.25, 0.4445]}, "method": {"name": "DD-RSH-CAM supercell at one k-point, with the atoms held where r²SCAN+rVV10 left them after a search in PBEsol, and corrected for its size", "program": "VASP 6.6.1, with our DFT code for the band gap and the permittivities, and pydefect 0.10.1 for the correction", "known_error": "Four deep acceptors' levels were 0.4 to 1.2 eV deeper than measured."}, "notes": ["VASP then ran DD-RSH-CAM on four of the defect's structures and on the perfect cell, with the atoms held. Those are the states that were stable in r²SCAN or might become so, and the hybrid hasn't tested any other charge. The valence-band top is the perfect cell's highest level, moved by r²SCAN's step from its k-point to the true top, and the gap of 1.8 eV is DD-RSH-CAM's by our DFT code. These values leave out spin–orbit coupling, which narrows the ground state's gap by 0.03 eV. DD-RSH-CAM's share of exact exchange falls from 100% at short range to 12% at long range, which is the inverse of the crystal's electronic permittivity, and is half way between at 0.4 Å.", "The exact exchange is cut off at 10.2 Å, the radius of a sphere of the supercell's volume, but the nearest images lie only 12.1 Å apart. A bond's or an ion's electrons spread over an Å or two, so they partly exchange with their own copies, which lowers the valence band, and can put a level in DD-RSH-CAM too high in the gap by perhaps 0.2 eV."], "caution": "Some of these results are doubtful; see the notes after them.", "structure": {"cell": {"a": 28.467, "b": 4.025, "c": 12.907}, "sites": [["La", "4c", 0.0509, 0.25, 0.2444], ["La", "4c", 0.1866, 0.25, 0.1124], ["La", "4c", 0.3075, 0.25, 0.9319], ["La", "4c", 0.3206, 0.25, 0.2674], ["Bi", "4c", 0.0606, 0.25, 0.5742], ["Bi", "4c", 0.4344, 0.25, 0.4445], ["S", "4c", 0.1341, 0.25, 0.9013], ["S", "4c", 0.1453, 0.25, 0.322], ["S", "4c", 0.1574, 0.25, 0.598], ["S", "4c", 0.2558, 0.25, 0.7358], ["S", "4c", 0.2687, 0.25, 0.469], ["S", "4c", 0.3881, 0.25, 0.6286], ["S", "4c", 0.4396, 0.25, 0.2115], ["S", "4c", 0.4602, 0.25, 0.9049], ["S", "4c", 0.4987, 0.25, 0.6119]], "relaxed_in": "r²SCAN+rVV10", "starting_structure": "a calculated one from the Materials Project"}, "values": {"stable_charges": null, "transition_levels": null}, "ground_state": {"method": "r²SCAN+rVV10", "program": "our DFT code", "energy_above_hull_meV_per_atom": 13, "magnetic_order": "none"}, "notes_on_the_results": {"notes": ["Charges from +1 to −1 were calculated, in a supercell of 180 atoms whose images lie 12.1 Å apart. There, at one mean-value k-point, away from Γ, VASP relaxed ten defect structures with PBEsol, and then, with r²SCAN+rVV10, the best at each charge that the defect held. A relaxation stops, often at its first step in the second functional, once it is predicted to gain under 4 meV more in the first or 8 meV in the second, and that gain is counted. One that runs out of steps may have up to 50 meV left. The size correction (after Kumagai and Oba) uses a static permittivity of 23 to 30 by axis. Of two sites it is on the one that is lowest at a charge of −1, by 0.13 eV in PBEsol. Its other charges were started only there, and on another site its levels may differ.", "Its levels in DD-RSH-CAM aren't settled, since the exact exchange reaches too far for a supercell of this shape.", "Counting from the valence-band top, the study from r²SCAN+rVV10's energies, in HSE06's gap of 1.7 eV, has (+1/−1) at 0.27 eV. That puts (+1/−1) 1.43 eV below HSE06's conduction-band bottom.", "These further numbers aren't settled. By DD-RSH-CAM's own states, at +1, 0 and −1, the metastable (0/−1) lies 0.33 eV above the valence-band top, and (+1/−1) lies 0.48 eV above the valence-band top.", "The remaining notes are on the crystal's structure and ground state.", "Spin–orbit coupling narrows the gap in r²SCAN+rVV10 little, if at all. In our tests on such compounds of Pb, Bi or Po, that gap was typically 20 to 30% narrower than HSE06's, which may itself be too wide."]}, "run_times": {"this_property": ["Our DFT code, r²SCAN DFPT permittivity and Born charges with their ground state (60 atoms, 16 k-points, further k-points of its own for the field's response): 2.7 min on 16 vCPUs (AMD EPYC).", "Our DFT code, RPA@r²SCAN dielectric matrix at one q-point with its ground state (60 atoms, 2 k-points, 6,170 empty bands, 100 eV screening cutoff): 38 min on 16 vCPUs (AMD EPYC).", "Our DFT code, DD-RSH-CAM single point (60 atoms, 6 k-points): 15 min on 32 vCPUs (Intel Xeon).", "Our DFT code, r²SCAN single point, 2 runs (60 atoms): 23 s (10 k-points) and 47 s (28 k-points) on 16 vCPUs (AMD EPYC).", "Our DFT code, r²SCAN single point with band energies, 2 runs (60 atoms, 10 k-points): 35 s (bands at 9 k-points) and 99 s (bands at 40 k-points) on 16 vCPUs (AMD EPYC).", "Our DFT code, HSE06 single point (60 atoms, 6 k-points): 12 min on 32 vCPUs (AMD EPYC).", "Our DFT code, r²SCAN single point with band energies (60 atoms, 21 k-points, bands at 4 k-points): 21 s on 16 vCPUs (AMD EPYC).", "Our DFT code, r²SCAN DFPT Γ-point phonons, permittivity and Born charges with their ground state (60 atoms, 16 k-points, further k-points of its own for the field's response): 15 min on 16 vCPUs (AMD EPYC).", "pydefect, finite-size charge corrections, 18 runs: 2 to 18 s each on 4 vCPUs, summing to 1.8 min.", "Its runs, timed or not, include those on the perfect crystal, and the semilocal search for the defect's structures."]}}